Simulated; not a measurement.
{"formula": "Y2Rh3Sn5", "space_group": "Cmc2_1", "property": "electric field gradients and quadrupole couplings", "method": {"name": "r²SCAN", "program": "dft", "known_error": "In our tests on 74 crystals, 83 quadrupole couplings of various elements lay typically 10% from the measured ones, and within 25% four times in five, though small ones can be far off."}, "notes": ["The gradients are for atoms at rest. Vzz is the tensor's principal value of largest size. A site's number counts its element's sites in the structure's order.", "Spin–orbit coupling is left out, which can move the gradients at and beside Sn. In our tests it moved some heavy elements' by next to nothing, and Bi's in Bi₂Se₃ by over half."], "caution": "Some of these results are doubtful; see the notes after them.", "structure": {"cell": {"a": 4.409, "b": 26.391, "c": 7.224}, "sites": [["Y", "4a", 0, 0.0244, 0], ["Y", "4a", 0, 0.3281, 0.0193], ["Rh", "4a", 0, 0.1063, 0.7446], ["Rh", "4a", 0, 0.2776, 0.5276], ["Rh", "4a", 0, 0.4494, 0.7784], ["Sn", "4a", 0, 0.0963, 0.3747], ["Sn", "4a", 0, 0.2051, 0.8131], ["Sn", "4a", 0, 0.2103, 0.2403], ["Sn", "4a", 0, 0.3801, 0.4928], ["Sn", "4a", 0, 0.4526, 0.1617]], "relaxed_in": "r²SCAN", "starting_structure": "a measured one from the Crystallography Open Database"}, "values": {"sites": {"Y1": {"Vzz_1e21_V_per_m2": -2.73, "asymmetry": 0.74}, "Y2": {"Vzz_1e21_V_per_m2": 4.09, "asymmetry": 0.73}, "Rh1": {"Vzz_1e21_V_per_m2": 4.33, "asymmetry": 0.13, "Vzz_axis": "at 60° to its shortest bond (to Sn)"}, "Rh2": {"Vzz_1e21_V_per_m2": -0.88, "asymmetry": 0.92, "Vzz_axis": "along a"}, "Rh3": {"Vzz_1e21_V_per_m2": 2.18, "asymmetry": 0.29, "Vzz_axis": "at 82° to its shortest bond (to Sn)"}, "Sn1": {"Vzz_1e21_V_per_m2": 21.3, "asymmetry": 0.06}, "Sn2": {"Vzz_1e21_V_per_m2": 7.3, "asymmetry": 0.2}, "Sn3": {"Vzz_1e21_V_per_m2": 12.3, "asymmetry": 0.33}, "Sn4": {"Vzz_1e21_V_per_m2": -10.7, "asymmetry": 0.93}, "Sn5": {"Vzz_1e21_V_per_m2": 6.13, "asymmetry": 0.2}}}, "ground_state": {"method": "r²SCAN", "program": "dft", "energy_above_hull_meV_per_atom": 0, "magnetic_order": "none"}, "notes_on_the_results": {"notes": ["At Rh2, a coarser mesh of k-points changes the gradient by 22%.", "At Rh3, a coarser mesh of k-points changes the gradient by 5%.", "By Löwdin's projections, Rh1's d orbitals hold 8.50 electrons, and dxy + dx²−y² − (dxz + dyz)/2 − dz² is +0.05, with z along the axis of Vzz; Rh2's d orbitals hold 8.51 electrons, and dxy + dx²−y² − (dxz + dyz)/2 − dz² is +0.01, with z along the axis of Vzz; Rh3's d orbitals hold 8.50 electrons, and dxy + dx²−y² − (dxz + dyz)/2 − dz² is +0.03, with z along the axis of Vzz. These counts move charge from anions to cations, so they compare only between sites with like neighbours, and to about 0.03 electron. A positive imbalance makes Vzz more positive, but uneven p orbitals, which aren't counted, often outweigh it.", "At Y1, Y2, Sn1, Sn2, Sn3, Sn4 and Sn5, a coarser mesh of k-points may change the gradient by up to a quarter, or by 0.04 × 10²¹ V/m² where it is small.", "Where the asymmetry is near 1, Vzz's sign and axis say little."]}, "run_times": {"this_property": ["r²SCAN single point with electric field gradients, 2 runs (20 atoms): 45 s (288 k-points) and 48 s (450 k-points) on 16 vCPUs (AMD EPYC).", "r²SCAN single point (20 atoms, 288 k-points): 57 s on 16 vCPUs (AMD EPYC).", "Together these used 40 vCPU-minutes."]}}